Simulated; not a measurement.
{"conductor": "Cu (fcc)", "boundary": "Σ11 (113)[1-10] symmetric tilt boundary", "disorientation_deg": 50.5, "guest": "W", "series": ["The resistance that guests add to the Σ11 (113)[1-10] symmetric tilt boundary of Cu (fcc)", "The resistance that W adds to conductors' grain boundaries"], "method": "Landauer transmission at zero bias between two semi-infinite perfect crystals, from plane-wave PAW DFT in our DFT code, in r²SCAN, PBEsol and LAK (the meta-GGA of Lebeda, Aschebrock and Kümmel), all on one structure. The junction's potential comes from a slab of 90 atoms, with about 15 Å or more of each crystal, k-points that span 38 Å or more, a Gaussian smearing of 0.1 eV and no search for lower electronic states. Each crystal's potential comes from a bulk run of its own. The plane waves fade out smoothly around 450 eV in r²SCAN, 360 eV in PBEsol and 570 eV in LAK. The conductance per area, G, is averaged over the electrons' energies at 300 K, with the atoms at rest, and is summed over 725 inequivalent k-points in r²SCAN, which the program refined. With G₁ and G₂ the perfect crystals' ballistic conductances, the specific resistance is 1/G − (1/G₁ + 1/G₂)/2, a formula that takes the arriving electrons' directions to be randomised. 1 fΩ m² is 10⁻¹⁵ Ω m². Those sizes and methods are of the cell with 4.72 guests per nm². The clean boundary has the same cutoffs, in its own repeat.", "structure_found_by": "The clean boundary is flat, ordered and at 0 K. 2,376 trials on interatomic potentials, ranked by the learned potential PET-MAD, proposed its forms. r²SCAN relaxed the best in a periodic bicrystal, whose boundaries are about 12 Å apart, and this is the lowest that ended soundly, or the simplest that ties with it. It was then set between two perfect crystals at r²SCAN's lattice, which were held at the offset of that bicrystal's grains, and r²SCAN relaxed the 18 Å between them again, in a slab with about 7 Å or more of each. At 1.18 guests per nm², a learned potential proposed the guest's sites, r²SCAN relaxed 4 of them, and the lowest sound one was taken. Each denser cell starts from that site in a smaller repeat, with no new search, so it needn't be the lowest form at its coverage, and whether it would form wasn't calculated. Every cell was relaxed as a bicrystal with guests at one of its two boundaries, whose grains could part and slide, and then between perfect crystals as the clean one was. The guests are an ordered array, and not a random one. The dilute guest had no moment over 0.1 μB, so no cell has spin.", "tests": "On 15 ordered grain boundaries in 11 conductors, 25 Å of each crystal in the slab changed the resistance by at most 0.5%. Relaxing a region about 10 Å thicker around each of those boundaries changed its resistance by at most 2%. As a second code, SIESTA with TBtrans repeated 200 of our smaller ordered boundaries in PBEsol, on the same structures and by the same formula. Of those, 95 had a guest, and 183 were drawn at random. It gave no result on 2 more. Our DFT code's whole resistance differed from SIESTA's by a median 1.3%, and by at most 20%. In seven null tests, in which the guest was the host's own atom in a shaken supercell, the resistance came within 1.5% of the clean boundary's, and our margin for a real change is twice that. Without the refined run, what the guests add in the main method moved by a median 0.2% of the clean boundary's resistance, and by at most 3%, in 51 cells of 19 cases. A null test at copper's coherent twin was then 3.6% off, so without that run the margin is 7% at a boundary that reflects under a tenth.", "lab_check": "We found no usable measurement of what a known amount of an impurity adds to a boundary's resistance. On elemental metals' clean boundaries this method missed its lab check, as in earlier studies, since real polycrystals resisted up to several times as much.", "the_dilute_site": {"about": "In r²SCAN, PBEsol and RPBE, on r²SCAN's structures, scaled to each method's lattice, at a fixed length and at 0 K. A negative energy favours the boundary over the guest's lowest site in the bulk. In 20 tests, twice the area moved such an energy by about 0.04 eV on average (3 to 6% of the mean size), and by 0.2 eV at most. The lab check above isn't of these energies.", "sort": "in place of Cu", "distance_from_the_boundary's_plane_A": 0.0, "segregation_energy_eV": {"r²SCAN": -0.19, "PBEsol": -0.21, "RPBE": -0.12}}, "by_coverage": [{"guests_per_nm2": 1.18, "guests'_spacing_along_their_rows_and_between_those_A": [9.8, 8.7], "doubts": ["Some of these results are doubtful; see the notes after them."], "results": {"r²SCAN": {"specific_resistance_fOhm_m2": 0.46, "conductance_per_fOhm_m2": 0.7458, "perfect_crystal's_ballistic_conductance_per_fOhm_m2": 1.13, "percent_of_channels_reflected": 34.3, "program's_estimate_of_the_k_sum's_error_in_the_conductance_percent": 0.9}, "PBEsol": {"specific_resistance_fOhm_m2": 0.46, "conductance_per_fOhm_m2": 0.7464, "perfect_crystal's_ballistic_conductance_per_fOhm_m2": 1.14, "percent_of_channels_reflected": 34.4, "program's_estimate_of_the_k_sum's_error_in_the_conductance_percent": 0.9}, "LAK": {"specific_resistance_fOhm_m2": 0.459, "conductance_per_fOhm_m2": 0.7451, "perfect_crystal's_ballistic_conductance_per_fOhm_m2": 1.13, "percent_of_channels_reflected": 34.2, "program's_estimate_of_the_k_sum's_error_in_the_conductance_percent": 0.9}}, "clean_boundary's_specific_resistance_fOhm_m2": {"r²SCAN": 0.065, "PBEsol": 0.0651, "LAK": 0.067}, "added_resistance_fOhm_m2": {"r²SCAN": 0.395, "PBEsol": 0.395, "LAK": 0.392}, "added_as_percent_of_the_clean": {"r²SCAN": 607, "PBEsol": 607, "LAK": 585}, "agreement": "All 3 methods with a value have it raise the resistance, by 585% to 607%.", "in_r²SCAN": {"guest's_neighbours_within_1.25_times_its_shortest_bonds_A": {"Cu": [2.56, 2.56, 2.57, 2.57, 2.6, 2.6, 2.6, 2.6, 2.65, 2.65, 2.65, 2.65]}, "widening_over_the_clean_boundary_A": 0.06, "grains'_slide_from_the_start_A": 0.0, "largest_change_in_a_distance_under_3.5_A_from_the_start_A": 0.01, "guest's_Bader_charge_e": 0.59}, "notes_on_the_results": {"doubts": ["In r²SCAN and PBEsol and LAK this cell or the clean one lacks the second, refined self-consistent run, so their difference is less sure."]}}, {"guests_per_nm2": 3.14, "guests'_spacing_along_their_rows_and_between_those_A": [5.7, 5.6], "doubts": ["Some of these results are doubtful; see the notes after them."], "results": {"r²SCAN": {"specific_resistance_fOhm_m2": 1.06, "conductance_per_fOhm_m2": 0.5133, "perfect_crystal's_ballistic_conductance_per_fOhm_m2": 1.13, "percent_of_channels_reflected": 54.7, "program's_estimate_of_the_k_sum's_error_in_the_conductance_percent": 0.8}, "PBEsol": {"specific_resistance_fOhm_m2": 1.06, "conductance_per_fOhm_m2": 0.5161, "perfect_crystal's_ballistic_conductance_per_fOhm_m2": 1.14, "percent_of_channels_reflected": 54.5, "program's_estimate_of_the_k_sum's_error_in_the_conductance_percent": 0.8}, "LAK": {"specific_resistance_fOhm_m2": 1.09, "conductance_per_fOhm_m2": 0.5075, "perfect_crystal's_ballistic_conductance_per_fOhm_m2": 1.13, "percent_of_channels_reflected": 55.1, "program's_estimate_of_the_k_sum's_error_in_the_conductance_percent": 0.7}}, "clean_boundary's_specific_resistance_fOhm_m2": {"r²SCAN": 0.065, "PBEsol": 0.0651, "LAK": 0.067}, "added_resistance_fOhm_m2": {"r²SCAN": 1.0, "PBEsol": 0.992, "LAK": 1.02}, "added_as_percent_of_the_clean": {"r²SCAN": 1538, "PBEsol": 1523, "LAK": 1519}, "agreement": "All 3 methods with a value have it raise the resistance, by 1519% to 1538%.", "in_r²SCAN": {"guest's_neighbours_within_1.25_times_its_shortest_bonds_A": {"Cu": [2.55, 2.55, 2.56, 2.56, 2.61, 2.61, 2.61, 2.61, 2.66, 2.66, 2.66, 2.66]}, "widening_over_the_clean_boundary_A": 0.09, "grains'_slide_from_the_start_A": 0.0, "largest_change_in_a_distance_under_3.5_A_from_the_start_A": 0.13, "guest's_Bader_charge_e": 0.58}, "notes_on_the_results": {"doubts": ["In r²SCAN and PBEsol and LAK this cell or the clean one lacks the second, refined self-consistent run, so their difference is less sure."]}}, {"guests_per_nm2": 4.72, "guests'_spacing_along_their_rows_and_between_those_A": [4.4, 4.8], "doubts": ["Some of these results are doubtful; see the notes after them."], "results": {"r²SCAN": {"specific_resistance_fOhm_m2": 1.2, "conductance_per_fOhm_m2": 0.4816, "perfect_crystal's_ballistic_conductance_per_fOhm_m2": 1.14, "percent_of_channels_reflected": 57.6, "program's_estimate_of_the_k_sum's_error_in_the_conductance_percent": 0.7}, "PBEsol": {"specific_resistance_fOhm_m2": 1.17, "conductance_per_fOhm_m2": 0.4872, "perfect_crystal's_ballistic_conductance_per_fOhm_m2": 1.14, "percent_of_channels_reflected": 57.2, "program's_estimate_of_the_k_sum's_error_in_the_conductance_percent": 0.7}, "LAK": {"specific_resistance_fOhm_m2": 1.22, "conductance_per_fOhm_m2": 0.4762, "perfect_crystal's_ballistic_conductance_per_fOhm_m2": 1.13, "percent_of_channels_reflected": 58.0, "program's_estimate_of_the_k_sum's_error_in_the_conductance_percent": 0.7}}, "clean_boundary's_specific_resistance_fOhm_m2": {"r²SCAN": 0.065, "PBEsol": 0.0651, "LAK": 0.067}, "added_resistance_fOhm_m2": {"r²SCAN": 1.13, "PBEsol": 1.11, "LAK": 1.15}, "added_as_percent_of_the_clean": {"r²SCAN": 1739, "PBEsol": 1702, "LAK": 1717}, "agreement": "All 3 methods with a value have it raise the resistance, by 1702% to 1739%.", "in_r²SCAN": {"guest's_neighbours_within_1.25_times_its_shortest_bonds_A": {"Cu": [2.54, 2.54, 2.54, 2.54, 2.62, 2.62, 2.63, 2.63, 2.63, 2.63, 2.72, 2.72]}, "widening_over_the_clean_boundary_A": 0.14, "grains'_slide_from_the_start_A": 0.0, "largest_change_in_a_distance_under_3.5_A_from_the_start_A": 0.13, "guest's_Bader_charge_e": 0.58}, "notes_on_the_results": {"doubts": ["In r²SCAN and PBEsol and LAK this cell or the clean one lacks the second, refined self-consistent run, so their difference is less sure."]}}], "the_boundary": {"about": "In r²SCAN, for the clean boundary in the periodic bicrystal. A bond joins atoms within 3.05 Å. An atom is disturbed if its neighbours lie, as a root mean square, over a tenth of the shortest bond from their places in either grain.", "lattice_constants_A": [3.576, 3.576, 3.576], "energy_J_m2": 0.348, "excess_volume_A3_per_A2": 0.14, "repeat's_area_A2": 10.6, "the_boundary's_plane_is": "a mirror", "disturbed_atoms_per_nm2": 28.3, "net_bonds_missing_per_nm2": 9.4, "shortest_distances_A": {"bicrystal": {"Cu–Cu": 2.39}, "bulk": {"Cu–Cu": 2.53}}}, "structure_at_4.72_guests_per_nm2": {"guest's_place_among_the_atoms_between_counted_from_0": 17, "repeat_in_the_plane_A": [[5.0567, 0.0, 0.0], [-1.2642, 4.1928, 0.0]], "lower_crystal": {"fills_the_heights_below_A": 2.773, "vectors_A": [[-2.5284, 0.0, 0.0], [1.2642, -4.1928, 0.0], [1.2642, -1.9058, 1.0781]], "atoms_A": [["Cu", 4.434, 3.241, 6.546]]}, "atoms_between_A": [["Cu", 3.169, 0.572, 3.309], ["Cu", 0.642, 0.571, 3.304], ["Cu", 3.169, 2.857, 4.39], ["Cu", 0.641, 2.859, 4.39], ["Cu", 4.437, 0.95, 5.461], ["Cu", 1.902, 0.952, 5.464], ["Cu", -0.622, 3.238, 6.546], ["Cu", 1.904, 3.238, 6.544], ["Cu", 3.169, 1.333, 7.615], ["Cu", 0.641, 1.335, 7.632], ["Cu", 3.165, 3.609, 8.691], ["Cu", 0.646, 3.625, 8.7], ["Cu", 4.43, 1.687, 9.79], ["Cu", 1.908, 1.726, 9.816], ["Cu", -0.613, 3.934, 10.848], ["Cu", 1.898, 4.024, 10.88], ["Cu", 3.137, 2.167, 12.087], ["W", 0.607, 1.961, 12.087], ["Cu", 1.899, 4.024, 13.294], ["Cu", -0.613, 3.934, 13.326], ["Cu", 1.909, 1.727, 14.358], ["Cu", 4.43, 1.688, 14.385], ["Cu", 0.646, 3.625, 15.475], ["Cu", 3.165, 3.61, 15.483], ["Cu", 0.642, 1.335, 16.542], ["Cu", 3.169, 1.333, 16.559], ["Cu", 1.904, 3.238, 17.63], ["Cu", -0.621, 3.238, 17.628], ["Cu", 1.902, 0.952, 18.71], ["Cu", 4.437, 0.95, 18.713], ["Cu", 0.642, 2.859, 19.785], ["Cu", 3.169, 2.857, 19.784], ["Cu", 0.642, 0.571, 20.87], ["Cu", 3.17, 0.572, 20.865]], "upper_crystal": {"fills_the_heights_above_A": 21.401, "vectors_A": [[2.5284, 0.0, 0.0], [-1.2642, 4.1928, 0.0], [-1.2642, 1.9058, 1.0781]], "atoms_A": [["Cu", 1.906, 0.954, 18.706]]}}, "run_times": ["r²SCAN relaxation between two leads, in our DFT code (29 atoms): 22 s on 16 vCPUs (AMD EPYC).", "r²SCAN relaxation of a bicrystal and its third vector, in our DFT code (176 atoms): 396 s on 32 vCPUs (Intel Xeon).", "r²SCAN relaxation of a bicrystal and its third vector, in our DFT code (176 atoms): 11 s on one H200.", "r²SCAN relaxation between two leads, in our DFT code, 3 runs (58 to 232 atoms): 40 to 270 s each on 32 vCPUs (AMD EPYC).", "r²SCAN transmission in our DFT code, 3 runs (90 to 360 atoms): 52 to 256 s each on one H100.", "PBEsol transmission in our DFT code, 3 runs (90 to 360 atoms): 51 to 218 s each on one H100.", "LAK transmission in our DFT code, 3 runs (90 to 360 atoms): 66 to 329 s each on one H100.", "r²SCAN transmission in our DFT code (45 atoms): 321 s on 16 vCPUs (AMD EPYC).", "PBEsol transmission in our DFT code (45 atoms): 476 s on 16 vCPUs (Intel Xeon).", "LAK transmission in our DFT code (45 atoms): 633 s on 16 vCPUs (AMD EPYC).", "r²SCAN relaxation of a bicrystal and its third vector, in our DFT code, 4 runs (44 to 66 atoms): 45 to 85 s each on 16 vCPUs (AMD EPYC)."]}